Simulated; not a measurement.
{"property": "migration barrier of a dopant or an impurity", "host": "HfO2", "host_structure": "polar orthorhombic", "guest": "Ru", "defect": "interstitial Ru", "charge": 1, "unpaired_electrons": 1, "choice_of_charge": "A rough first look in r²SCAN tried the charges +4, +3, +2 and +1. This one was taken as the lowest of those over part of the gap. It needn't be the stable one at a given Fermi level.", "definition": "The highest point of the lowest path that was found on which the guest can travel without end in at least one direction, counted from the defect's lowest form (a form is a relaxed local minimum), at a fixed charge and spin. As for diffusion in equilibrium, the path needn't pass through that form, though a guest that starts there has to get out of it first. The guest may take a host atom's site while that atom stays beside it (within 3.3 Å for the lowest form, unless the path has a lower one, and about 4.7 Å on the way, or 0.3 Å more in the larger cell). It leaves out the energy to form the defect, and any trapping at others.", "method": "Plane-wave PAW DFT in our DFT code, on the host's r²SCAN lattice, with the supercell fixed and all atoms free. Forms were relaxed from many starts and joined by climbing-image elastic bands, in r²SCAN at 420 eV, in 96 sites with one mean-value k-point. The search then went on from its low forms and hops in 288 sites with the Γ point. In all it took 162 relaxations and 108 bands in r²SCAN. r²SCAN's barrier is from single points on the deciding structures, at 520 eV with one mean-value k-point. HSE06's adds to each of those the change from r²SCAN to HSE06 in the 96-site cell, where both relaxed the forms and the bands. HSE06 had no search of its own. The number of unpaired electrons was held, and a path on which it changes could be lower. A charged cell has a uniform background, and no correction, which would nearly cancel in a barrier. There is no zero-point, thermal, spin–orbit or added dispersion term.", "known_errors": "Against measured barriers of interstitials, r²SCAN missed 13 in covalent semiconductors, mostly silicon, by 0.11 eV on average (at worst 0.75 too low); 5 of H, Li and He in TiO₂, SnO₂ and In₂O₃ by 0.42 eV on average (at worst 1.15 too low); and 10 loosely measured ones, most in nitrides, by 0.43 eV on average (at worst 1.15 too low). HSE06 did about as well. None was of a halogen or in HfO₂, ZrO₂ or Al₂O₃, and a measured barrier can include trapping or be along a harder direction. The search can miss a lower form or path. A second one, with other random starts and twice the effort, moved 3 of 97 barriers by over 0.1 eV. VASP, on the same structures, came within 0.02 eV of 18 r²SCAN barriers of closed-shell defects in hosts with a gap, on average, and 0.11 at worst.", "migration_barrier_eV": {"r2SCAN": 2.44, "HSE06": 2.54}, "r2SCAN_barrier_is_for_travel": "along [0 0 1]", "directions": {"about": "These are r²SCAN's as relaxed, and those by extent count from form A. Directions and planes are in the conventional cell, and stand for their equivalents, which together may span more dimensions than one path does. All but the lowest had a lighter search, and so are upper bounds.", "r2SCAN_barriers_by_extent_of_travel_eV": {"along [0 0 1]": 2.44, "within the (0 1 0) plane": 2.75, "in all three dimensions": 3.97}}, "path": {"about": "Structures and energies here are r²SCAN's as relaxed, before the final single points, and energies count from form A. A letter stands for all of a form's copies by symmetry, and a hop may be taken either way. Up to five of the lowest forms are listed, with those on the path. Other atoms than those named may lie well off their sites.", "forms": {"A": {"r2SCAN_energy_eV": 0.0, "is": "Ru between the sites. Nearest to the guest are 5 O at 2.02 to 2.20 Å and 1 Hf at 2.50 Å."}, "B": {"r2SCAN_energy_eV": 0.39, "is": "Ru between the sites. Nearest to the guest are 6 O at 2.02 to 2.36 Å."}, "C": {"r2SCAN_energy_eV": 1.08, "is": "Ru between the sites. Nearest to the guest are 4 O at 1.96 to 2.07 Å and 1 Hf at 2.38 Å."}, "D": {"r2SCAN_energy_eV": 1.19, "is": "Ru between the sites. Nearest to the guest are 4 O at 1.97 to 2.20 Å and 1 Hf at 2.36 Å."}, "E": {"r2SCAN_energy_eV": 1.2, "is": "Ru between the sites. Nearest to the guest are 5 O at 1.97 to 2.16 Å and 1 Hf at 2.45 Å."}, "F": {"r2SCAN_energy_eV": 1.66, "is": "Ru between the sites. Nearest to the guest are 5 O at 2.04 to 2.30 Å and 2 Hf at 2.46 to 2.48 Å."}, "G": {"r2SCAN_energy_eV": 2.23, "is": "Ru between the sites. Nearest to the guest are 5 O at 1.99 to 2.45 Å and 2 Hf at 2.34 to 2.46 Å."}}, "hops": [{"hop": 1, "between": ["A", "G"], "largest_moves": "Ru by 1.4 Å", "r2SCAN_energies_along_it_eV": [0.0, 0.26, 1.44, 2.44, 2.33, 2.23], "is_the_highest": true, "its_moments_or_occupations_change_on_the_way": true}, {"hop": 2, "between": ["F", "G"], "largest_moves": "Ru by 1.3 Å", "r2SCAN_energies_along_it_eV": [1.66, 1.77, 2.13, 2.25, 2.42, 2.23]}, {"hop": 3, "between": ["A", "F"], "largest_moves": "Ru by 1.2 Å", "r2SCAN_energies_along_it_eV": [0.0, 0.2, 1.1, 1.92, 1.66]}], "a_sequence_of_hops_that_repeats": [1, 2, 3], "at_the_highest_saddle": "Nearest to the guest are 4 O at 1.95 to 2.26 Å and 1 Hf at 2.38 Å."}, "r2SCAN_as_relaxed_by_sites_in_the_supercell_eV": {"96": 2.31, "288": 2.44, "96, for the larger cell's form and saddle": 2.29}, "structures": {"about": "The cells are the host's r²SCAN ones. The atoms are those within 4.5 Å of the guest, in Å from it, as r²SCAN relaxed them. The saddle needn't lie beside the lowest form.", "space_group": "Pca2_1 (29)", "conventional_cell_ang": [[5.246, 0.0, 0.0], [0.0, 5.03, 0.0], [0.0, 0.0, 5.059]], "supercell_ang": [[10.493, 0.0, 10.118], [10.493, 0.0, -10.118], [0.0, 15.091, -10.118]], "lowest_form": ["Ru 0.00 0.00 0.00", "O -1.05 -1.41 0.99", "O 1.40 0.96 -1.13", "O -0.46 -1.33 -1.51", "O -0.06 1.39 1.58", "O -1.39 1.46 -0.89", "Hf -2.48 -0.24 -0.12", "Hf 0.88 -0.27 2.48", "Hf 0.46 2.60 -0.23", "O 1.81 -1.69 1.12", "Hf 0.44 -2.74 -0.15", "Hf 0.82 -0.28 -2.83", "O 2.07 -1.56 -1.47", "Hf 3.10 -0.27 -0.18", "O 2.56 0.73 1.62", "O -2.79 0.75 1.66", "O -0.13 1.41 -3.47", "O -0.60 -1.27 3.56", "Hf -1.87 2.44 2.33", "O -3.26 -1.65 -1.46", "O -1.31 -3.65 -0.94", "O -0.13 -3.65 1.64", "O 1.83 3.42 1.07", "O -0.80 3.80 1.06", "Hf -1.92 -2.66 2.37", "O -3.60 -1.60 1.11", "Hf -1.87 2.41 -2.75", "O -0.64 3.83 -1.49", "Hf -1.84 -2.63 -2.73", "O -4.06 0.77 -0.97", "O -0.80 -1.25 -4.01", "O 3.94 1.42 -0.92", "O 2.03 3.48 -1.48", "O 2.54 0.73 -3.52", "O -2.74 0.72 -3.44", "O 1.35 0.75 4.21", "O 2.06 -1.63 3.64"], "highest_saddle": ["Ru 0.00 0.00 0.00", "O 0.51 -1.71 -0.80", "O -0.90 1.78 0.35", "O 1.82 1.02 0.04", "O -0.36 -1.13 1.92", "Hf -2.12 0.10 1.08", "Hf 1.50 -0.16 -1.98", "O -2.52 -1.36 -0.44", "O 0.44 1.60 -2.42", "Hf 1.04 -2.65 0.94", "Hf 0.99 2.72 0.83", "O 2.83 -1.21 -0.63", "O 0.43 1.64 2.66", "O -0.24 -1.09 -3.05", "Hf -1.26 -2.50 -1.73", "O 2.35 -1.43 1.98", "O -2.17 0.91 -2.45", "Hf -1.32 2.61 -1.77", "Hf 1.31 -0.08 3.28", "O -0.80 -3.49 0.12", "O -3.53 1.00 0.02", "Hf 3.69 -0.07 0.79", "O -2.27 0.94 2.90", "O -3.06 -1.40 2.15", "O -0.08 3.98 -0.49", "O 3.05 0.92 2.59", "O 3.12 0.94 -2.59", "O 2.44 -1.58 -3.13", "Hf -3.91 -0.11 -1.78", "Hf -1.38 -2.43 3.32", "O -2.86 -1.49 -3.00", "O 0.38 -3.48 2.70", "O 0.40 -3.56 -2.62", "O 2.56 3.60 -0.48", "Hf -1.28 2.67 3.35"]}, "warnings_in_any_run_including_those_set_aside": {"cutoff_below_recommended": "The cutoff of 420 eV is below the recommended 500 eV.", "changed_orbitals": "An atom's p, d or f electrons moved to other orbitals or atoms between two SCF runs.", "lost_moment": "An atom or the cell lost its initial magnetic moment.", "changed_spin": "The magnetic moment of an atom or the cell changed by 0.9 Bohr magnetons between two SCF runs.", "neb_electronic_states": "The barrier may be based on energies from two different electronic states.", "neb_end_point": "The last end point is at least 1.581 eV higher than another geometry on the same side of the energy maximum, so the barrier from this end point is underestimated."}, "run_times": ["a first look at one charge, with several r²SCAN relaxations side by side, in our DFT code (97 atoms): 1,157 s on 16 vCPUs (AMD EPYC).", "a stretch of the search, which is many r²SCAN relaxations and elastic bands, in our DFT code, 8 runs (97 atoms): 6,337 to 7,939 s each on 16 vCPUs (AMD EPYC).", "r²SCAN single point, in our DFT code, 2 runs (97 atoms): 36 to 42 s each on 16 vCPUs (AMD EPYC).", "a stretch of the search, which is many r²SCAN relaxations and elastic bands, in our DFT code, 4 runs (289 atoms): 4,402 to 7,581 s each on 32 vCPUs (AMD EPYC).", "r²SCAN single point, at the higher cutoff and on the finer mesh, in our DFT code, 3 runs (289 atoms): 413 to 526 s each on 16 vCPUs (AMD EPYC).", "relaxations in r²SCAN and then in HSE06, in our DFT code (97 atoms): 387 s on 16 vCPUs (AMD EPYC).", "elastic bands in r²SCAN and then in HSE06, with their ends' relaxations, in our DFT code, 2 runs (97 atoms): 1,764 to 3,521 s each on 16 vCPUs (AMD EPYC).", "HSE06 single point, in our DFT code (97 atoms): 278 s on 16 vCPUs (AMD EPYC)."]}